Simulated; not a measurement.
{"step": "Rh(cod)(Cp)* → Rh(cod)* + (Cp)*", "abbreviations": {"cod": "1,5-cyclooctadiene, C8H12", "Cp": "cyclopentadienyl, C5H5"}, "face": "Rh(100)", "about": "Part of a network of reactions for the thermal atomic layer deposition of Rh on itself. The slab was cut from the crystal at rev-vdW-DF2's lattice (a = 3.811 Å), and is 7.6 Å thick, with its lowest 60% of atoms held. In rev-vdW-DF2 its surface energy is 14% above that of the lowest face that was tried, (111). In rev-vdW-DF2's tests of this slab with Cl, CO and an adatom, a finer k-mesh than the energies' moved an energy of adsorption by up to 0.01 eV (0.6%), a wider cell (where the site was the same) by 0.007 eV (0.4%), and more held layers by 0.02 eV (1.1%), where the percentages are of those energies' mean size.", "method": "Plane-wave PAW DFT in our DFT code. rev-vdW-DF2 made the structures and vibrations, from starts that learned potentials proposed, and r²SCAN+rVV10, optB88-vdW and RPBE are single points on those structures. optB88-vdW is close kin to rev-vdW-DF2, so their agreement shows little, and RPBE has no dispersion, so it binds large fragments too weakly. A star marks what is adsorbed. Each fragment is alone in its cell on a clean face, where a film that grows is crowded and rough. Energies are electronic, with no zero-point energy unless they say so. The slab is Rh125, with its lowest 75 atoms held, in a cell of 1.82 nm² by 30 Å, with a dipole correction. Its k-mesh is 2×2 shifted for structures and 3×3 shifted for energies, which are extrapolated from a Gaussian smearing of 0.2 eV. Each energy had a search for lower electronic states. rev-vdW-DF2's also tested for a magnet, and the other methods have spin only where it found one. Wavenumbers are with the slab held still, so by the reduced mass the stretch of a bond to one of its atoms is too low, by up to about half where that atom is much the lighter. Reactants and products are each at their lowest found, and apart, from runs that aren't among those timed here. For a metal complex that any cycle doses, a whole silane, H2, O2, O3 and N2O, that is only among the forms in which it lands from the gas. Free molecules and solids were relaxed in rev-vdW-DF2 too, in cells and meshes of their own, and each method has one cutoff for them and the slab. Atoms count as bonded within 1.22 times the sum of their covalent radii plus 0.1 Å, and hollows of different stacking aren't told apart.", "search": "The learned potential PET-MAD began 64 scans, and refined the lowest, which it also tried at 24 other places. Another learned potential climbed from 32 copies of the lowest tops. DFT tried 4 of the lowest paths, and a lower one may exist. Moves between sites and conformers are taken to be faster than the step. One calculator jumped between all these structures, which is the likely cause of any warning on its trajectory's energy.", "known_errors": ["Against 15 barriers of small molecules on Ru, Rh, Ir and NiAl, derived from measurements (three are those of functionals that match molecular beams, one of them RPBE), the mean absolute error was 0.41 eV (46% of the mean size) in rev-vdW-DF2, 0.50 (55%) in r²SCAN+rVV10, 0.35 (39%) in optB88-vdW and 0.16 (18%) in RPBE. On average rev-vdW-DF2 put the 7 from the gas 0.56 eV (77%) too low, the 5 splittings on the surface 0.29 eV (31%) too low and the 3 recombinations 0.28 eV (22%) too high. In rev-vdW-DF2, 29 differences between them of over 0.2 eV (0.87 on average) were 58% off, and 86% had the right sign. So rev-vdW-DF2 missed our pass mark (0.2 eV and 25%, with differences under 50% off and 85% right in sign). RPBE met it. Trends between faces are barely tested. No measured case had a halogen, a precursor or a large ligand, or was on Mo or a silicide.", "In all 26 whole reactions that were checked against tabulated enthalpies (of metal halides, carbonyls and RuO₄), all four methods put the way from the gaseous precursor to the film too far uphill, by a mean 1.6 to 1.9 eV a molecule (47% to 57% of the mean size). Their spread doesn't show this error, and how it's shared among the steps is unknown.", "A random 162 steps were searched again on PET-MAD alone, about three times as hard and from another seed. In rev-vdW-DF2 its top was over 0.1 eV lower (about 14% of a typical barrier) in 24, and that much higher in 11. Only 10 of the lower ones were converged saddles that lead to the products, and those were at most 0.5 eV lower.", "As a test of the program alone, VASP made r²SCAN+rVV10 single points on the same structures for 1099 steps of smaller fragments without spin. Its barriers differed from our DFT code's by a mean 0.004 eV (0.6% of their mean size), and by at most 0.03."], "outcome": "On the lowest proposed path DFT couldn't converge this step's saddle, so the barrier is only an estimate, which may be too high or too low. The top is no stationary point: DFT relaxed it with its reacting coordinates held where PET-MAD's path was highest, and with springs on any other bond within the adsorbate that was about to part. Its distances from the slab were held too, as a first relaxation slid away from that point or was otherwise unsound. ", "reaction_energy_eV": {"rev-vdW-DF2": -2.54, "r²SCAN+rVV10": -2.69, "optB88-vdW": -2.57, "RPBE": -1.86, "range": "0.83 eV, 34% of their mean size (0.15 eV without RPBE)", "signs": "agree"}, "in_rev-vdW-DF2": {"apart": {"Rh(cod)(Cp)*": "C to 1 Rh (×4); C to 2 Rh", "Rh(cod)*": "Rh to 4 Rh", "(Cp)*": "C to 1 Rh (×5)"}, "at_the_top": {"bonds_to_the_slab_Å": {"C22–Rh(s)": [2.11], "C24–Rh(s)": [2.22], "C26–Rh(s)": [2.16], "C28–Rh(s)": [2.12], "C30–Rh(s)": [2.12]}, "own_bonds_Å": {"Rh1–C2": 2.09, "Rh1–C4": 2.06, "C2–C4": 1.43, "C4–C6": 1.51, "C6–C9": 1.55, "Rh1–C12": 2.1, "C9–C12": 1.52, "Rh1–C14": 2.1, "C12–C14": 1.43, "C14–C16": 1.51, "C2–C19": 1.52, "C16–C19": 1.54, "Rh1–C24": 2.21, "C22–C24": 1.47, "Rh1–H25": 1.98, "C24–C26": 1.45, "C26–C28": 1.47, "C22–C30": 1.49, "C28–C30": 1.48}, "bader_charge_e": 0.12, "bader_charges_e": {"Rh1": 0.44, "C2": -0.09, "C4": -0.06, "C6": 0.05, "C9": 0.05, "C12": -0.06, "C14": -0.07, "C16": 0.06, "C19": 0.06, "C22": -0.15, "C24": -0.2, "C26": -0.09, "C28": -0.09, "C30": -0.09}, "work_function_eV": {"clean": 5.37, "with_it": 3.96}, "d_band_centre_of_the_bonded_atoms_when_clean_eV": -1.69, "largest_move_of_a_slab_atom_Å": 0.1, "wavenumbers_cm-1": "6i 23 35 45 53 57 112 138 149 164 181 246 255 328 367 377 396 399 412 446 487 494 557 559 599 623 660 672 738 743 753 763 782 801 805 814 831 855 866 870 877 888 922 934 941 962 969 982 989 1000 1010 1056 1068 1141 1153 1166 1171 1193 1203 1212 1218 1246 1274 1281 1286 1295 1314 1317 1345 1354 1405 1423 1431 1439 1443 1464 2519 2902 2903 2907 2949 2955 2968 2969 2983 2988 2995 2997 3004 3005 3012 3027 3070"}}, "notes": ["Rh(cod)(Cp)* is taken as it lands from the gas, with no full bond from its Rh to the slab. A form with one may be much lower, and may be the one in which it lands on another face.", "Whatever has over nine atoms other than H is in a wider cell than the rest. Each energy is taken against its own cell's clean slab."], "run_times": ["a search for a fragment's poses with the learned potential PET-MAD (156 atoms): 2,037 s on 16 vCPUs (AMD EPYC).", "a search for a step's saddles with the learned potential PET-MAD (156 atoms): 9,034 s on 16 vCPUs (AMD EPYC).", "rev-vdW-DF2 search for a saddle and its ends in our DFT code, with the learned potential PET-MAD choosing the steps, 2 runs (156 atoms): 2,205 to 18,108 s each on 16 vCPUs (Intel Xeon).", "rev-vdW-DF2 relaxation of a slab in our DFT code (125 atoms): 209 s on 16 vCPUs (Intel Xeon).", "a run of our DFT code that needed more memory, 2 runs (125 to 156 atoms): 249 to 298 s each on 16 vCPUs (AMD EPYC, Intel Xeon).", "rev-vdW-DF2 single point on a slab in our DFT code, with a search for lower electronic states, 2 runs (125 to 156 atoms): 492 to 1,079 s each on 32 vCPUs (AMD EPYC, Intel Xeon).", "r²SCAN+rVV10 single point on a slab in our DFT code, with a search for lower electronic states, 2 runs (125 to 156 atoms): 571 to 852 s each on 16 vCPUs (AMD EPYC, Intel Xeon).", "optB88-vdW single point on a slab in our DFT code, with a search for lower electronic states, 2 runs (125 to 156 atoms): 173 to 296 s each on 16 vCPUs (AMD EPYC, Intel Xeon).", "RPBE single point on a slab in our DFT code, with a search for lower electronic states, 2 runs (125 to 156 atoms): 144 to 168 s each on 16 vCPUs (AMD EPYC).", "rev-vdW-DF2 single point on a slab in our DFT code, with a search for lower electronic states (125 atoms): 90 s on 16 vCPUs (AMD EPYC).", "searches for saddles and their ends with a learned potential, and not DFT (156 atoms): 53 s on one shared H100.", "rev-vdW-DF2 relaxation of a held top in our DFT code, with the learned potential PET-MAD choosing the steps (156 atoms): 280 s on 16 vCPUs (AMD EPYC).", "rev-vdW-DF2 force constants of an adsorbate by finite differences in our DFT code, 6 runs (156 atoms): 1,423 to 2,560 s each on 16 vCPUs (AMD EPYC, Intel Xeon)."]}